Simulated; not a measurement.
{"material": "amorphous Nb₂O₅", "defect": "Ru in place of Nb", "method": "These results are calculated by density functional theory, in the hybrid HSE06 unless a key names another functional. The film is modelled by 6 periodic cells, with no surface, which were chosen from 8 for a low energy and a wide gap. First the learned potential PET-MAD-S 1.6 quenched them from the melt at about 60 K/ps, with springs to keep hot anions from pairing. r²SCAN then aged each by keeping whichever of over 100 local disturbances lowered it, and r²SCAN+rVV10 relaxed it to zero stress. Plain r²SCAN then relaxed its atoms once more. Each site is a random Nb atom of a cell. The film only relaxes about the defect, and isn't melted or annealed with it, so an impurity that was there during growth may be bonded otherwise. Our plane-wave PAW DFT code relaxed each charge at fixed volume and spin, first in r²SCAN (500 eV) from distorted starts and from the neighbouring charges' structures, and then in HSE06 (450 eV) from the best of those, at Γ. Spin–orbit coupling and zero-point motion are left out. Charged cells have Kumagai and Oba's correction, and vertical levels that of Gake et al., both in our own code, with the film's dielectric constants from perturbation theory in r²SCAN, at Γ in one to three of its cells.", "known_error": "In our tests, mostly on vacancies, H and main-group guests in oxides and nitrides, a site's thermodynamic level in HSE06 moved by 0.05 eV in VASP at the same structures (root mean square), by 0.2 in a cell four times as large, and by 0.2 with 60% more starts, which moved a mean of six sites by 0.1. Most hardly moved, and a few by 1 eV or more. Those starts moved HSE06's vertical levels by 0.4 eV, and formation energies in both HSE06 and r²SCAN by 0.2, apart from two sites in Si₃N₄. Where we compared them, HSE06's gaps of such cells lay from about 1.5 eV under measured ones (SiO₂ and AlN) to about 1 over (Nb₂O₅), so whether a level near an edge is in a real film's gap isn't settled.", "check_against_measurements": "In HSE06, eleven vertical levels in amorphous oxides were 0.9 eV from measured absorption, photoemission and detrapping energies (root mean square), which misses our bar of 0.6, though an absorption also has the attraction that these leave out. The error in a change was 1.2 eV, against 2.1 for predicting none. HSE06's thermodynamic levels in two silicate glasses failed against redox potentials in melts: under 80% of pairs were in order, and changes were worse than predicting none. A melt compensates each charge and these cells don't, and the errors follow the defect's charge, by about 1 eV for each unit.", "warnings": ["Some of these results are doubtful; see the notes after them."], "definitions": "A level is the Fermi level at which two relaxed charges are equal in energy, whatever barrier lies between them. A vertical level keeps the atoms of its first charge, and has no attraction between electron and hole. Each method's edges are its own highest filled and lowest empty levels of the same cell with nothing added. They can be tail states, and they and the film's own traps can lie on the miscoordinated atoms that a fast quench leaves. U is the level at which a charge gains an electron less that at which it loses one. It is given only at sites where every carrier is on or beside the defect, and the spin on the Ru changes in both steps with no bond between anions made or broken, so its mean needn't be the difference of the mean levels. A carrier counts as spread if under about half of it lies in a sphere of 15 atoms' volume. So small a cell can't hold a shallow, hydrogen-like state. A state with no unpaired electron is spin-restricted. Each method has its own state of each charge, which is the lowest that it found, except that one with a spread carrier has to be 0.7 eV lower to count, and one with a carrier trapped elsewhere 0.5 eV. Charges that weren't tried can be lower, as the film itself can trap further carriers. A bond is any contact within 0.45 Å of the covalent radii's sum that no third atom bridges at over 80°. Formation energies have the Fermi level at the method's own valence edge, and exchange atoms with hcp Ru and bcc Nb. They leave out what the glass itself gained, where undoing the defect shows a gain. If the Ru held all the change, its formal valence would be the charge plus 5. An atom's spin or share is that in its Voronoi cell.", "charges_tried": ["+1", "0", "−1", "−2", "−3"], "site": "2 of 6", "place_angstrom": [3.07, 6.44, 1.17], "bonds_of_the_Nb_that_was_there_in_r2scan": "O at 1.82, O at 1.84, O at 1.96, O at 2.02, O at 2.13, O at 2.22 Å", "the_host_cells_atoms_by_number_of_bonds_in_r2scan": {"Nb": {"4": 1, "5": 5, "6": 20, "7": 4}, "O": {"2": 50, "3": 23, "4": 2}}, "structure_before_relaxing_made_from_the_r2scan_host": {"lattice_angstrom": [[11.391, -0.51, 0.042], [-0.488, 11.584, 0.526], [0.043, 0.534, 10.915]], "positions_angstrom": {"Nb1": [5.26, 10.96, 2.83], "Nb2": [8.76, 9.0, 11.28], "Nb3": [1.95, 8.01, 8.81], "Nb4": [6.69, 5.4, 1.23], "Nb5": [4.83, 7.76, 6.17], "Nb6": [0.37, 0.76, 4.22], "Nb7": [-0.12, 10.13, 8.88], "Nb8": [10.24, 8.6, 3.94], "Nb9": [6.65, 6.08, 8.39], "Nb10": [3.52, 9.68, 0.13], "Nb11": [10.43, 5.07, 1.25], "Nb12": [1.67, 3.04, 1.54], "Nb13": [6.79, 10.19, 5.58], "Nb14": [8.67, 8.37, 7.57], "Nb15": [6.38, 10.34, 8.86], "Nb16": [2.92, 10.44, 4.98], "Nb17": [6.58, 2.56, 7.84], "Nb18": [9.64, 4.57, 8.52], "Nb19": [7.45, 6.84, 4.54], "Nb20": [3.63, 2.32, 9.85], "Nb21": [2.87, 5.06, 4.37], "Nb22": [8.82, 2.01, 4.93], "Nb23": [0.56, 8.46, 0.79], "Nb24": [5.5, 2.83, 3.35], "Nb25": [8.36, 11.47, 2.32], "Nb26": [11.1, 1.34, 9.71], "Nb27": [10.67, 5.27, 5.07], "Nb28": [3.59, 5.12, 7.64], "Nb29": [3.33, 1.75, 6.16], "O30": [2.12, 3.67, 3.23], "O31": [10.57, 5.36, 3.07], "O32": [6.5, 6.59, 6.31], "O33": [5.41, 2.52, 9.53], "O34": [3.23, 4.17, 9.18], "O35": [8.13, 2.49, 6.68], "O36": [4.93, 9.71, 1.4], "O37": [3.04, 1.72, 8.12], "O38": [1.25, 2.47, 10.36], "O39": [4.11, 1.92, 4.41], "O40": [6.8, 0.62, 8.24], "O41": [-0.38, 12.03, 8.93], "O42": [7.72, 4.2, 8.6], "O43": [3.11, 11.46, 6.59], "O44": [9.39, 8.85, 9.34], "O45": [6.4, 5.88, 10.19], "O46": [10.06, 7.05, 0.84], "O47": [3.05, 3.86, 6.32], "O48": [1.02, 10.76, 4.89], "O49": [2.6, 4.69, 0.88], "O50": [3.16, 7.76, 10.23], "O51": [10.87, 7.31, 5.12], "O52": [7.07, 10.4, 3.59], "O53": [5.46, 1.19, 2.3], "O54": [9.95, 3.49, 4.77], "O55": [3.2, 8.7, 5.53], "O56": [7.1, 2.83, 4.18], "O57": [0.13, 9.07, 2.55], "O58": [0.27, 8.11, 9.55], "O59": [9.91, 10.48, 4.14], "O60": [1.52, 9.55, 7.83], "O61": [5.31, 2.24, 6.65], "O62": [1.63, 9.46, -0.65], "O63": [8.53, 4.79, 1.21], "O64": [10.33, 0.9, 5.34], "O65": [8.23, 8.64, 5.63], "O66": [2.51, 8.48, 1.42], "O67": [8.92, 9.64, 1.8], "O68": [7.43, 10.2, 10.33], "O69": [8.78, 7.67, 3.35], "O70": [0.76, 1.55, 2.6], "O71": [7.28, 0.09, 0.97], "O72": [0.87, 6.56, 0.96], "O73": [1.09, 5.4, 5.1], "O74": [6.99, 8.11, 8.61], "O75": [4.61, 4.4, 3.96], "O76": [5.0, 10.75, 4.81], "O77": [10.25, 2.72, 8.81], "O78": [8.63, 6.44, 7.97], "O79": [8.7, 5.75, 5.27], "O80": [7.81, 10.2, 7.48], "O81": [2.1, 6.42, 7.87], "O82": [5.89, 3.76, 1.67], "O83": [7.66, 0.34, 5.22], "O84": [1.57, 1.62, 5.44], "O85": [11.38, 3.4, 1.16], "O86": [4.6, 9.93, 9.5], "O87": [5.85, 8.23, 4.63], "O88": [6.75, 5.88, 3.15], "O89": [10.29, 5.29, 10.01], "O90": [3.28, 10.69, 3.16], "O91": [3.26, 12.01, 11.03], "O92": [10.66, 4.99, 7.04], "O93": [3.22, 2.21, 0.83], "O94": [5.49, 4.56, 7.73], "O95": [4.72, 6.9, 8.0], "O96": [9.01, 1.27, 3.03], "O97": [2.77, 6.39, 3.11], "O98": [7.49, 7.8, 11.74], "O99": [4.89, 6.36, 1.27], "O100": [3.78, 6.2, 5.74], "O101": [10.0, 0.47, 0.26], "O102": [10.79, 9.83, 10.94], "O103": [10.41, 9.2, 7.25], "O104": [5.49, 9.49, 6.96], "Ru105": [3.07, 6.44, 1.17]}}, "gap_in_hse06_ev": 4.24, "gap_in_r2scan_ev": 3.14, "levels": [{"charges": "+1/0", "above_valence_edge_in_hse06_ev": 1.98, "below_conduction_edge_in_hse06_ev": 2.26, "above_valence_edge_in_r2scan_ev": 1.37}, {"charges": "0/−1", "above_valence_edge_in_hse06_ev": 2.35, "below_conduction_edge_in_hse06_ev": 1.9, "above_valence_edge_in_r2scan_ev": 1.89}, {"charges": "−1/−2", "above_valence_edge_in_hse06_ev": 2.98, "below_conduction_edge_in_hse06_ev": 1.26, "above_valence_edge_in_r2scan_ev": 2.37}, {"charges": "−2/−3", "above_valence_edge_in_hse06_ev": 3.45, "below_conduction_edge_in_hse06_ev": 0.79, "above_valence_edge_in_r2scan_ev": 2.63}], "vertical_levels": [{"from_charge": "+1", "to_charge": "0", "above_valence_edge_in_hse06_ev": 3.74, "below_conduction_edge_in_hse06_ev": 0.5}, {"from_charge": "0", "to_charge": "+1", "above_valence_edge_in_hse06_ev": 0.42, "below_conduction_edge_in_hse06_ev": 3.82}, {"from_charge": "0", "to_charge": "−1", "above_valence_edge_in_hse06_ev": 3.1, "below_conduction_edge_in_hse06_ev": 1.14}, {"from_charge": "−1", "to_charge": "0", "above_valence_edge_in_hse06_ev": 1.59, "below_conduction_edge_in_hse06_ev": 2.65}, {"from_charge": "−1", "to_charge": "−2", "above_valence_edge_in_hse06_ev": 3.97, "below_conduction_edge_in_hse06_ev": 0.27}, {"from_charge": "−2", "to_charge": "−1", "above_valence_edge_in_hse06_ev": 2.19, "below_conduction_edge_in_hse06_ev": 2.05}, {"from_charge": "−2", "to_charge": "−3", "above_valence_edge_in_hse06_ev": 4.33, "below_conduction_edge_in_hse06_ev": -0.09, "notes_on_hse06": ["Here it lies within the conduction band."]}, {"from_charge": "−3", "to_charge": "−2", "above_valence_edge_in_hse06_ev": 2.58, "below_conduction_edge_in_hse06_ev": 1.66}], "u_by_charge_in_hse06_ev": {"0": 0.37, "−1": 0.64, "−2": 0.47}, "states_in_hse06": [{"charge": "+1", "unpaired_electrons": 2, "carriers": "on or beside the defect", "lowest_of_the_charges_tried_at_fermi_levels": "below 1.98 eV", "formation_energy_in_r2scan_ev": 5.7, "correction_included_in_hse06_ev": 0.03, "bonds_of_the_added_Ru": "O at 1.69, O at 1.74, O at 1.80, O at 2.04, O at 2.05 Å", "atoms_with_most_spin": [{"atom": "Ru105", "spin": 1.08}, {"atom": "O49", "spin": 0.47, "from_the_added_atom_angstrom": 1.7, "bonds": "Ru at 1.69 Å"}, {"atom": "O99", "spin": 0.25, "from_the_added_atom_angstrom": 1.7, "bonds": "Ru at 1.74, Nb at 2.19 Å"}], "other_minima": [{"uncorrected_energy_over_this_in_hse06_ev": 0.13, "unpaired_electrons": 2}], "unpaired_electrons_tried_in_either_method": [0, 2], "starts": {"HSE06": 2, "r²SCAN": 10}, "largest_force_ev_per_angstrom": 0.048, "relaxed_positions_of_atoms_that_moved_over_0.15_angstrom": {"Nb1": [5.1, 10.96, 2.89], "Nb2": [8.99, 9.05, 11.42], "Nb3": [2.14, 8.43, 8.22], "Nb4": [6.96, 5.45, 1.19], "Nb5": [4.89, 7.61, 6.13], "Nb6": [0.29, 0.7, 4.37], "Nb7": [-0.25, 10.21, 8.87], "Nb8": [10.41, 8.52, 3.8], "Nb10": [3.62, 9.59, 0.04], "Nb11": [10.65, 5.05, 1.11], "Nb12": [1.44, 2.73, 1.57], "Nb14": [8.52, 8.37, 7.69], "Nb15": [6.79, 10.93, 9.23], "Nb16": [2.87, 10.34, 5.15], "Nb17": [6.49, 2.79, 7.88], "Nb18": [9.72, 4.68, 8.43], "Nb20": [3.59, 2.23, 9.99], "Nb21": [2.91, 4.76, 4.49], "Nb22": [8.59, 2.04, 4.88], "Nb23": [0.77, 8.35, 0.71], "Nb24": [5.38, 2.99, 3.09], "Nb25": [8.13, 11.46, 2.19], "Nb27": [10.68, 5.12, 4.92], "Nb28": [3.47, 5.2, 7.79], "Nb29": [3.25, 1.94, 6.32], "O30": [1.92, 3.71, 2.96], "O31": [10.65, 5.23, 2.94], "O35": [7.94, 2.64, 6.49], "O36": [4.8, 9.69, 1.54], "O38": [1.23, 2.21, 10.44], "O39": [3.96, 3.0, 4.57], "O40": [7.35, 1.16, 8.6], "O41": [-0.71, 12.09, 8.99], "O43": [3.26, 11.8, 6.23], "O44": [9.28, 8.84, 9.45], "O47": [2.81, 3.93, 6.5], "O48": [1.08, 10.75, 5.09], "O49": [3.05, 5.18, 0.67], "O50": [3.39, 8.75, 9.4], "O51": [10.98, 7.2, 4.92], "O53": [5.07, 1.24, 2.6], "O54": [9.83, 3.44, 4.64], "O55": [3.03, 8.68, 6.22], "O56": [6.95, 2.82, 4.0], "O57": [0.39, 8.97, 2.45], "O58": [0.62, 8.45, 9.44], "O59": [10.09, 10.21, 4.49], "O60": [1.37, 10.18, 7.86], "O61": [5.25, 2.14, 6.77], "O62": [1.78, 9.82, -0.15], "O63": [8.65, 4.82, 1.05], "O65": [8.03, 8.63, 5.77], "O66": [2.8, 8.0, 1.05], "O67": [9.12, 9.74, 1.97], "O68": [7.77, 10.52, 10.69], "O70": [0.66, 1.33, 2.64], "O71": [6.92, 0.23, 1.08], "O72": [0.88, 6.43, 0.75], "O73": [1.09, 5.16, 4.92], "O75": [4.29, 4.79, 3.04], "O76": [4.96, 10.55, 4.8], "O77": [10.32, 2.86, 8.8], "O80": [7.65, 10.27, 7.68], "O82": [6.05, 3.77, 1.53], "O85": [11.41, 3.27, 0.97], "O86": [5.04, 10.54, 9.63], "O87": [5.74, 7.96, 4.52], "O88": [6.95, 5.73, 3.15], "O89": [10.41, 5.41, 9.89], "O90": [3.14, 10.53, 3.33], "O91": [3.46, 12.1, 11.11], "O93": [3.17, 2.43, 0.83], "O96": [8.93, 1.1, 2.94], "O97": [2.63, 6.47, 3.34], "O98": [7.66, 7.84, 11.74], "O99": [5.21, 6.76, 1.44], "O100": [3.81, 6.02, 5.66], "O101": [9.77, 0.59, 0.19], "O103": [10.27, 9.16, 7.33], "O104": [5.51, 9.29, 6.79], "Ru105": [3.6, 6.27, 1.83]}}, {"charge": "0", "unpaired_electrons": 3, "carriers": "on or beside the defect", "lowest_of_the_charges_tried_at_fermi_levels": "above 1.98 eV and below 2.35 eV", "formation_energy_in_r2scan_ev": 7.08, "bonds_of_the_added_Ru": "O at 1.78, O at 1.90, O at 1.93, O at 1.94, O at 1.95, O at 2.07 Å", "atoms_with_most_spin": [{"atom": "Ru105", "spin": 1.88}, {"atom": "O49", "spin": 0.5, "from_the_added_atom_angstrom": 1.8, "bonds": "Ru at 1.78, Nb at 2.10 Å"}, {"atom": "O97", "spin": 0.11, "from_the_added_atom_angstrom": 1.9, "bonds": "Nb at 1.81, Ru at 1.90 Å"}, {"atom": "O99", "spin": 0.11, "from_the_added_atom_angstrom": 1.9, "bonds": "Nb at 1.82, Ru at 1.93 Å"}], "other_minima": [{"uncorrected_energy_over_this_in_hse06_ev": 0.33, "unpaired_electrons": 1}], "unpaired_electrons_tried_in_either_method": [1, 3], "starts": {"HSE06": 2, "r²SCAN": 13}, "largest_force_ev_per_angstrom": 0.049, "relaxed_positions_of_atoms_that_moved_over_0.15_angstrom": {"Nb4": [6.42, 5.58, 1.24], "Nb11": [10.28, 5.05, 1.2], "O50": [3.09, 7.59, 10.22], "Ru105": [2.87, 6.47, 1.15]}}, {"charge": "−1", "unpaired_electrons": 2, "carriers": "on or beside the defect", "lowest_of_the_charges_tried_at_fermi_levels": "above 2.35 eV and below 2.98 eV", "formation_energy_in_r2scan_ev": 8.96, "correction_included_in_hse06_ev": 0.05, "bonds_of_the_added_Ru": "O at 1.82, O at 1.95, O at 1.97, O at 1.99, O at 2.00, O at 2.03 Å", "atoms_with_most_spin": [{"atom": "Ru105", "spin": 1.38}, {"atom": "O49", "spin": 0.3, "from_the_added_atom_angstrom": 1.8, "bonds": "Ru at 1.82, Nb at 1.96 Å"}], "other_minima": [{"uncorrected_energy_over_this_in_hse06_ev": 0.94, "unpaired_electrons": 4}], "unpaired_electrons_tried_in_either_method": [0, 2, 4], "starts": {"HSE06": 2, "r²SCAN": 13}, "largest_force_ev_per_angstrom": 0.02, "relaxed_positions_of_atoms_that_moved_over_0.15_angstrom": {"Nb4": [6.42, 5.58, 1.24], "Ru105": [2.86, 6.49, 1.14]}}, {"charge": "−2", "unpaired_electrons": 1, "carriers": "on or beside the defect", "lowest_of_the_charges_tried_at_fermi_levels": "above 2.98 eV and below 3.45 eV", "formation_energy_in_r2scan_ev": 11.34, "correction_included_in_hse06_ev": 0.18, "bonds_of_the_added_Ru": "O at 1.96, O at 1.96, O at 1.97, O at 2.00, O at 2.02, O at 2.10 Å", "atoms_with_most_spin": [{"atom": "Ru105", "spin": 0.77}], "other_minima": [{"uncorrected_energy_over_this_in_hse06_ev": 0.77, "unpaired_electrons": 3}], "unpaired_electrons_tried_in_either_method": [1, 3, 5], "starts": {"HSE06": 2, "r²SCAN": 13}, "largest_force_ev_per_angstrom": 0.039, "relaxed_positions_of_atoms_that_moved_over_0.15_angstrom": {"Nb4": [6.4, 5.56, 1.24], "Nb11": [10.29, 5.05, 1.19], "Nb12": [1.7, 3.2, 1.4], "Nb25": [8.23, 11.5, 2.25], "O38": [1.11, 2.57, 10.38], "O50": [3.18, 7.99, 10.16], "Ru105": [2.86, 6.58, 1.13]}}, {"charge": "−3", "unpaired_electrons": 0, "carriers": "on or beside the defect", "lowest_of_the_charges_tried_at_fermi_levels": "above 3.45 eV", "formation_energy_in_r2scan_ev": 13.97, "correction_included_in_hse06_ev": 0.41, "bonds_of_the_added_Ru": "O at 1.99, O at 2.00, O at 2.02, O at 2.03, O at 2.08, O at 2.08 Å", "other_minima": [{"uncorrected_energy_over_this_in_hse06_ev": 0.69, "unpaired_electrons": 2, "carriers": "some trapped elsewhere in the film"}], "unpaired_electrons_tried_in_either_method": [0, 2, 4], "starts": {"HSE06": 2, "r²SCAN": 11}, "largest_force_ev_per_angstrom": 0.016, "relaxed_positions_of_atoms_that_moved_over_0.15_angstrom": {"Nb3": [1.98, 8.01, 9.0], "Nb4": [6.32, 5.63, 1.23], "Nb11": [10.23, 5.0, 1.23], "Nb12": [1.7, 3.26, 1.35], "Nb21": [2.82, 5.09, 4.24], "O38": [1.14, 2.57, 10.34], "O40": [6.96, 0.66, 8.25], "O49": [2.46, 4.7, 0.71], "O50": [3.43, 8.12, 10.17], "O58": [0.24, 8.1, 9.71], "O60": [1.48, 9.41, 7.9], "O66": [2.51, 8.7, 1.49], "O72": [0.75, 6.55, 1.11], "O81": [2.19, 6.41, 8.08], "O85": [11.24, 3.38, 1.24], "O86": [4.72, 10.13, 9.48], "O97": [2.68, 6.28, 2.96], "O99": [4.74, 6.39, 1.18], "Ru105": [2.74, 6.68, 1.01]}}], "notes_on_the_results": {"warnings": ["A later check found that this learned potential's quench tends to leave Nb₂O₅ too open. We haven't tested how that affects the defects."]}}